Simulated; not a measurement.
{"property": "hyperfine couplings of a paramagnetic defect, as ESR and ENDOR would see them", "host": "4H-SiC", "formula": "SiC", "defect": "Mg on a site of Si next to P on a site of C", "symbol": "Mg_Si–P_C", "charge": 2, "spin_S": "3/2", "lies_on": "the quasi-cubic site of C and the quasi-cubic site of Si", "method": "Every coupling is calculated by DFT, and not measured, in the plane-wave PAW program VASP 6.6.1 (a patched build), with the tensors as in Szász, Hornos, Marsman and Gali (Phys. Rev. B 88, 075202). Each is under its method's name: the screened hybrid HSE06; DD-PBE0, an unscreened hybrid with a share of 1/ε∞ = 0.151 of exact exchange (with ε∞ from r²SCAN in our DFT code); the meta-GGA r²SCAN; or the GGA PBEsol. With less exact exchange a trapped carrier tends to spread further. The cell has 160 sites, on r²SCAN's lattice from our DFT code, with the Γ point alone, a cutoff of 405 eV and the PAW files C, Mg_pv, P_GW and Si_GW. The starting structure and the spin came from an earlier search over sites, shapes and spins, in r²SCAN and HSE06 in our DFT code. HSE06 relaxed it at that spin, aiming at forces under 0.05 eV/Å. Each method was then made self-consistent at that one structure and spin, from HSE06's orbitals. To show the one k-point's error, which is probably smaller in the hybrids, PBEsol was also run on a 2×2×2 Monkhorst–Pack mesh. The contact term includes VASP's perturbative term for the core's polarisation at C, which VASP finds with a GGA's potential in every method. It leaves out the frozen core's polarisation at Mg, P and Si. The calculation is scalar-relativistic, with no spin–orbit coupling, and so has no g shift and no orbital term. It has no vibrations either. Nuclear spins, moments and abundances are from EasySpin's table, after Stone (IAEA INDC(NDS)-0658 and 0650).", "lab_check": "For nuclei other than transition-metal guests' own, the method passed its check against 73 measured couplings of 45 centres: HSE06's median error in a coupling's size was 7%, with 65 within 30%. DD-PBE0's was 7%, r²SCAN's 10% and PBEsol's 19%. HSE06's median error in 16 measured quadrupole couplings' sizes was 8%, and 58 of 71 centres had the point group of their source's model. Signs weren't checked, and many of the measured values were read from abstracts or from others' tables. Another 8 measured centres have no finished calculation.", "known_error": "In tests in HSE06 on a few centres, the largest coupling of the atom with the most spin changed by up to 7% in a cell twice as large (5 centres, in SiC, AlN, Si₃N₄ and HfO₂), by up to 3% with a higher cutoff and finer grids (9 centres), and by under 1% when relaxed further (10). In the first two of those tests, weaker couplings changed by up to 11% and 6%. All of those were at the Γ point. For five more centres in smaller cells of InGaZnO₄, In₂O₃ and ZnO, three of them at a mean-value point, the higher cutoff and finer grids changed none by over 4%. In narrower gaps the spin reaches further, and the errors are larger: for Se⁺ in Si, in PBEsol, 512 sites on a mesh changed the nearest Si's coupling by about 20%, and a weaker one by over a factor of two. Each PAW file was tested on a few small radicals or free ions, against all-electron X2C in PySCF in the same functional, with the coupling's operator by our own code. Each isotope below has VASP's error in a for the worst test with s-like spin, and for the worst with pure p or d spin, whose a comes from polarisation alone, where there was such a test. Those errors are percentages of the all-electron HSE06 value, and a positive one lies on the side away from zero. With p or d spin, much of r²SCAN's and PBEsol's difference from HSE06 in a is this error in the core's treatment, so b and the atoms' spins compare the functionals more fairly. The field gradients weren't tested in that way. Quadrupole couplings of B, Zn, Ga, Ge and In may be somewhat off. Searching 61 defects again, with three times the random moves, found a lower state at 7 of their 183 stable charges (4%).", "definitions": "Couplings are for H = S·A·I, with the state's whole spin S, and include the sign of the isotope's magnetic moment. The isotropic part a is the contact term. The axial part b is half of the dipolar principal value of largest size, so an axial tensor has a + 2b along its axis and a − b across it. At g = 2, 28.0 MHz splits a line by 1 mT. Vzz is the electric field gradient's principal value of largest size, and η is |Vxx − Vyy|/|Vzz|. In the methods other than HSE06, b and Vzz are from the principal values whose axes lie nearest to HSE06's. An atom's spin is the net spin, in electrons, of all the space that is nearer to it than to any other atom, so a vacancy's is shared among its neighbours. The parts by angular momentum are those within its PAW sphere, which misses much of a diffuse orbital and can take in some of a neighbour's. Places are in Å from the defect's middle. They and the axes are in the Cartesian frame of the primitive cell below. A small v is a vacancy.", "notes": ["Another state, with Sz = 1/2, was relaxed too, and in HSE06 lies 0.04 eV above this one. That one has opposed spins, and so is a mixture of spin states, whose own energies usually lie further apart."], "structure_in_HSE06": {"in_words": "One Mg lies 0.70 Å from a 4-fold site of Si, with 4 C at 2.09 to 2.36 Å, 1 P at 2.39 Å and 3 Si at 2.65 to 2.66 Å. One P lies on a 4-fold site of C, with 3 Si at 2.17 Å and 1 Mg at 2.39 Å. Those two atoms are 2.39 Å apart.", "atoms_as_element_x_y_z_spin": ["Mg 0.00 0.00 -1.19 0.15", "P 0.00 0.00 1.19 0.22", "C 0.00 -2.09 -1.20 0.56", "C -1.81 1.04 -1.20 0.56", "C 1.82 1.05 -1.20 0.56", "Si 0.00 1.98 2.07 0.02", "Si 1.72 -0.99 2.07 0.02", "Si -1.73 -1.00 2.07 0.02", "C 0.00 0.00 -3.56 0.06"]}, "spin_on_all_atoms_by_element": {"HSE06": {"C": 2.47, "Mg": 0.15, "P": 0.21, "Si": 0.16}, "DD-PBE0": {"C": 2.45, "Mg": 0.14, "P": 0.22, "Si": 0.19}, "r²SCAN": {"C": 2.52, "Mg": 0.13, "P": 0.2, "Si": 0.14}, "PBEsol": {"C": 2.42, "Mg": 0.11, "P": 0.2, "Si": 0.27}, "PBEsol on the mesh": {"C": 2.36, "Mg": 0.13, "P": 0.23, "Si": 0.28}}, "isotopes": {"³¹P": {"I": "1/2", "γ/2π_MHz/T": 17.251, "natural_abundance_percent": 100.0, "tests_on_radicals": {"with s-like spin": {"all_electron_a_in_HSE06_MHz": 1159, "VASP's_error_percent": {"HSE06": 2, "r²SCAN": -4, "PBEsol": 3}}, "with pure p spin": {"all_electron_a_in_HSE06_MHz": 131, "VASP's_error_percent": {"HSE06": 14, "r²SCAN": -21, "PBEsol": 31}}, "VASP's_error_in_b_in_HSE06_percent": -1}}, "²⁵Mg": {"I": "5/2", "γ/2π_MHz/T": -2.608, "Q_barn": 0.199, "natural_abundance_percent": 10.0, "tests_on_radicals": {"with s-like spin": {"all_electron_a_in_HSE06_MHz": -177, "VASP's_error_percent": {"HSE06": 0, "r²SCAN": -6, "PBEsol": 0}}, "VASP's_error_in_b_in_HSE06_percent": 1}}, "¹³C": {"I": "1/2", "γ/2π_MHz/T": 10.708, "natural_abundance_percent": 1.07, "tests_on_radicals": {"with s-like spin": {"all_electron_a_in_HSE06_MHz": 288, "VASP's_error_percent": {"HSE06": 1, "r²SCAN": 9, "PBEsol": 5}}, "with pure p spin": {"all_electron_a_in_HSE06_MHz": 83.2, "VASP's_error_percent": {"HSE06": 5, "r²SCAN": 40, "PBEsol": 19}}, "VASP's_error_in_b_in_HSE06_percent": 3}}, "²⁹Si": {"I": "1/2", "γ/2π_MHz/T": -8.465, "natural_abundance_percent": 4.6832, "tests_on_radicals": {"with s-like spin": {"all_electron_a_in_HSE06_MHz": -416, "VASP's_error_percent": {"HSE06": 1, "r²SCAN": -5, "PBEsol": 2}}, "with pure p spin": {"all_electron_a_in_HSE06_MHz": -145, "VASP's_error_percent": {"HSE06": 3, "r²SCAN": -15, "PBEsol": 8}}, "VASP's_error_in_b_in_HSE06_percent": -1}}}, "about_the_shells": "No symmetry was imposed on the runs. The approximate point group has those of the crystal's operations that keep the nearby atoms within 0.07 Å (0.2 Å in a flexible network, if its bonds match), and the main spins and their couplings within 15%, in HSE06 or on a mesh if one was run. Spins and tensors are averaged over it, since the supercell and its k-point often have less symmetry than the defect. Where they split like nuclei by more than that, the group found is too low. A shell is the nuclei of one element that lie about as far from the defect's middle and whose principal values match within about 5% of the largest, by symmetry or by chance. Its values are their mean, and its place, neighbours and axis are those of one of them. Only the defect's own atoms, those with the most spin and the most strongly coupled are given, and none that lies nearly as close to the defect's image in the next cell. The values are for one frozen structure, whose spin can be gathered on fewer atoms than ESR finds. A real centre that hops or tunnels between like distortions shows their average, and one on another of the host's sites may differ.", "approximate_point_group": "C3v", "shells": [{"nucleus": "³¹P", "count": 1, "role": "the defect's own", "place_Å": "0.00 0.00 1.19", "from_the_nearest_atom_with_the_most_spin_Å": 3.18, "neighbours": "3 Si at 2.17 Å and 1 Mg at 2.39 Å", "spin_on_each_atom": {"HSE06": 0.215, "DD-PBE0": 0.216, "r²SCAN": 0.202, "PBEsol": 0.199, "PBEsol on the mesh": 0.227}, "spin_in_its_sphere_in_HSE06": {"s": 0.021, "p": 0.133, "d": 0.004}, "isotropic_a_MHz": {"HSE06": 136, "DD-PBE0": 123, "r²SCAN": 131, "PBEsol": 97.8, "PBEsol on the mesh": 120}, "axial_b_MHz": {"HSE06": 26.2, "DD-PBE0": 25.6, "r²SCAN": 23.3, "PBEsol": 20.8, "PBEsol on the mesh": 24.0}, "principal_values_in_HSE06_MHz": [188, 109, 109], "axis_of_b_in_HSE06": "0.00 0.00 1.00"}, {"nucleus": "²⁵Mg", "count": 1, "role": "the defect's own", "place_Å": "0.00 0.00 -1.19", "from_the_nearest_atom_with_the_most_spin_Å": 2.09, "neighbours": "4 C at 2.09 to 2.36 Å and 1 P at 2.39 Å", "spin_on_each_atom": {"HSE06": 0.151, "DD-PBE0": 0.14, "r²SCAN": 0.134, "PBEsol": 0.11, "PBEsol on the mesh": 0.128}, "spin_in_its_sphere_in_HSE06": {"s": 0.007, "p": 0.041, "d": 0.022}, "isotropic_a_MHz": {"PBEsol": -3.94, "PBEsol on the mesh": -6.14}, "axial_b_MHz": {"HSE06": 1.2, "DD-PBE0": 1.07, "r²SCAN": 1.15, "PBEsol": 0.77, "PBEsol on the mesh": 0.83}, "principal_values_in_HSE06_MHz": [-6.0, -6.0, -2.4], "axis_of_b_in_HSE06": "0.00 0.00 1.00", "quadrupole_coupling_eQVzz/h_MHz": {"HSE06": 1.48, "DD-PBE0": 2.8, "r²SCAN": 2.44, "PBEsol": 6.12, "PBEsol on the mesh": 5.46}, "η_in_HSE06": 0.0}, {"nucleus": "¹³C", "count": 3, "role": "the one with the most spin in HSE06", "place_Å": "0.00 -2.09 -1.20", "neighbours": "3 Si at 1.85 to 1.89 Å and 1 Mg at 2.09 Å", "spin_on_each_atom": {"HSE06": 0.556, "DD-PBE0": 0.512, "r²SCAN": 0.521, "PBEsol": 0.394, "PBEsol on the mesh": 0.428}, "spin_in_its_sphere_in_HSE06": {"s": 0.017, "p": 0.301}, "isotropic_a_MHz": {"HSE06": 16.9, "DD-PBE0": 14.2, "r²SCAN": 28.3, "PBEsol": 10.2, "PBEsol on the mesh": 10.9}, "core's_part_of_a_in_HSE06_MHz": -20.6, "axial_b_MHz": {"HSE06": 17.3, "DD-PBE0": 15.9, "r²SCAN": 16.6, "PBEsol": 11.5, "PBEsol on the mesh": 12.9}, "principal_values_in_HSE06_MHz": [51.4, -0.38, -0.34], "axis_of_b_in_HSE06": "0.00 0.93 0.37"}, {"nucleus": "²⁹Si", "count": 6, "place_Å": "-1.59 -2.72 -0.48", "from_the_nearest_atom_with_the_most_spin_Å": 1.85, "neighbours": "4 C at 1.85 to 1.88 Å", "spin_on_each_atom": {"HSE06": 0.0, "DD-PBE0": 0.002, "r²SCAN": -0.001, "PBEsol": 0.007, "PBEsol on the mesh": 0.007}, "spin_in_its_sphere_in_HSE06": {"s": -0.004, "p": -0.007, "d": 0.009}, "isotropic_a_MHz": {"HSE06": 10.5, "DD-PBE0": 9.26, "r²SCAN": 9.61, "PBEsol": 6.49, "PBEsol on the mesh": 6.39}, "axial_b_MHz": {"HSE06": -0.19, "DD-PBE0": -0.22, "r²SCAN": -0.23, "PBEsol": -0.24, "PBEsol on the mesh": -0.25}, "principal_values_in_HSE06_MHz": [10.8, 10.5, 10.1], "axis_of_b_in_HSE06": "0.35 0.91 -0.25"}, {"nucleus": "¹³C", "count": 1, "place_Å": "0.00 0.00 -3.56", "from_the_nearest_atom_with_the_most_spin_Å": 3.15, "neighbours": "4 Si at 1.93 to 1.97 Å and 1 Mg at 2.36 Å", "spin_on_each_atom": {"HSE06": 0.058, "DD-PBE0": 0.061, "r²SCAN": 0.061, "PBEsol": 0.062, "PBEsol on the mesh": 0.067}, "spin_in_its_sphere_in_HSE06": {"s": 0.005, "p": 0.035}, "isotropic_a_MHz": {"HSE06": 9.62, "DD-PBE0": 9.18, "r²SCAN": 10.4, "PBEsol": 7.94, "PBEsol on the mesh": 9.6}, "core's_part_of_a_in_HSE06_MHz": -2.19, "axial_b_MHz": {"HSE06": -0.62, "DD-PBE0": -0.75, "r²SCAN": -0.76, "PBEsol": -0.96, "PBEsol on the mesh": -0.86}, "principal_values_in_HSE06_MHz": [10.2, 10.2, 8.38], "axis_of_b_in_HSE06": "0.00 0.00 1.00"}, {"nucleus": "²⁹Si", "count": 3, "place_Å": "0.00 -1.87 -3.08", "from_the_nearest_atom_with_the_most_spin_Å": 1.89, "neighbours": "4 C at 1.85 to 1.93 Å", "spin_on_each_atom": {"HSE06": 0.013, "DD-PBE0": 0.015, "r²SCAN": 0.01, "PBEsol": 0.017, "PBEsol on the mesh": 0.018}, "spin_in_its_sphere_in_HSE06": {"s": -0.003, "p": -0.001, "d": 0.011}, "isotropic_a_MHz": {"HSE06": 8.64, "DD-PBE0": 7.75, "r²SCAN": 8.13, "PBEsol": 5.21, "PBEsol on the mesh": 5.14}, "axial_b_MHz": {"HSE06": -0.82, "DD-PBE0": -0.79, "r²SCAN": -0.74, "PBEsol": -0.63, "PBEsol on the mesh": -0.67}, "principal_values_in_HSE06_MHz": [9.5, 9.41, 7.0], "axis_of_b_in_HSE06": "0.00 -0.18 0.98"}, {"nucleus": "¹³C", "count": 6, "place_Å": "-4.66 0.89 -1.12", "from_the_nearest_atom_with_the_most_spin_Å": 2.85, "neighbours": "4 Si at 1.87 to 1.90 Å", "spin_on_each_atom": {"HSE06": 0.063, "DD-PBE0": 0.066, "r²SCAN": 0.066, "PBEsol": 0.068, "PBEsol on the mesh": 0.064}, "spin_in_its_sphere_in_HSE06": {"s": 0.003, "p": 0.038}, "isotropic_a_MHz": {"HSE06": 4.12, "DD-PBE0": 3.52, "r²SCAN": 5.31, "PBEsol": 2.58, "PBEsol on the mesh": 3.47}, "core's_part_of_a_in_HSE06_MHz": -2.59, "axial_b_MHz": {"HSE06": 2.36, "DD-PBE0": 2.42, "r²SCAN": 2.46, "PBEsol": 2.24, "PBEsol on the mesh": 2.2}, "principal_values_in_HSE06_MHz": [8.84, 1.84, 1.68], "axis_of_b_in_HSE06": "0.99 -0.15 0.07"}, {"nucleus": "¹³C", "count": 6, "place_Å": "-1.56 -2.69 -3.66", "from_the_nearest_atom_with_the_most_spin_Å": 2.97, "neighbours": "4 Si at 1.85 to 1.89 Å", "spin_on_each_atom": {"HSE06": 0.02, "DD-PBE0": 0.022, "r²SCAN": 0.023, "PBEsol": 0.025, "PBEsol on the mesh": 0.024}, "spin_in_its_sphere_in_HSE06": {"s": 0.001, "p": 0.012}, "isotropic_a_MHz": {"HSE06": 1.2, "DD-PBE0": 1.02, "r²SCAN": 1.61, "PBEsol": 0.79, "PBEsol on the mesh": 0.93}, "core's_part_of_a_in_HSE06_MHz": -0.82, "axial_b_MHz": {"HSE06": 0.87, "DD-PBE0": 0.88, "r²SCAN": 0.91, "PBEsol": 0.81, "PBEsol on the mesh": 0.87}, "principal_values_in_HSE06_MHz": [2.93, 0.39, 0.28], "axis_of_b_in_HSE06": "0.61 0.39 0.68"}], "zero_field_splitting": {"about": "It's for H = D(Sz² − S(S+1)/3) + E(Sx² − Sy²), and has only the electrons' magnetic dipole interaction, in one spin-polarised determinant. That leaves out spin–orbit coupling, which matters beside heavier atoms, or where two spins share one atom or a diatomic. It isn't corrected for spin contamination, which can change it by tens of per cent. A D or an E under about 150 MHz can be wholly the supercell's, and where E is near D/3, D's sign means little. Unless symmetry makes it zero, a small E beside a large D is rough, and is given only as a bound. It missed its check against 8 measured centres in diamond, SiC and h-BN: HSE06's median error in D's size was 42%, with 6 too large, and PBEsol's was 23%.", "D_MHz": {"HSE06": 604, "DD-PBE0": 510, "r²SCAN": 560, "PBEsol": 321}, "size_of_E_MHz": {"HSE06": 0, "DD-PBE0": 0, "r²SCAN": 0, "PBEsol": 0}, "axis_in_HSE06": "0.00 0.00 1.00"}, "agreement_between_methods": {"about": "Each is against HSE06. The overlap is 1 − Σ|s − s′|/Σ(|s| + |s′|) over all atoms, and is 1 where their spins are the same. The counts and the mean are over the shells above that have a principal value of 5 MHz or more in HSE06, and the mean is of the changes' sizes, in the principal value whose axis lies nearest to that of HSE06's largest.", "DD-PBE0": {"overlap_of_the_atoms'_spins": 0.95, "shells_with_the_same_sign_of_a": "7 of 7", "same_strongest_shell": true, "mean_change_in_the_largest_principal_value_percent": 8}, "r²SCAN": {"overlap_of_the_atoms'_spins": 0.95, "shells_with_the_same_sign_of_a": "7 of 7", "same_strongest_shell": true, "mean_change_in_the_largest_principal_value_percent": 9}, "PBEsol": {"overlap_of_the_atoms'_spins": 0.82, "shells_with_the_same_sign_of_a": "7 of 7", "same_strongest_shell": true, "mean_change_in_the_largest_principal_value_percent": 28}}, "host_crystal": {"space_group": "P6_3mc", "primitive_cell_Å": ["3.0779 0.0000 0.0000", "-1.5390 2.6655 0.0000", "0.0000 0.0000 10.0772"], "supercell_matrix": [[0, 4, 0], [2, -1, -1], [-5, -2, 0]], "nearest_image_Å": 12.3}, "run_times": ["a rough start in PBEsol or PBEsol+U, an HSE06 relaxation, and the couplings in HSE06 and then in the three other methods, and in PBEsol on a mesh, in VASP (160 atoms): 4,104 s on 16 vCPUs (Intel Xeon).", "a rough start in PBEsol or PBEsol+U and an HSE06 relaxation of the other state, in VASP (160 atoms): 2,104 s on 16 vCPUs (AMD EPYC)."]}